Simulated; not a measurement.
{"formula": "BaTa2F12", "space_group": "P1", "property": "band gap", "method": {"name": "HSE06, without phonons or spin–orbit coupling, but for the values that name the coupling", "program": "dft", "known_error": "We have no test on such crystals, and in our tests on other compounds of early transition metals HSE06 was usually wider than the measured gap, mostly an edge of absorption, by 0.4 to 1.0 eV."}, "notes": ["The change that spin–orbit coupling makes to the gap is from HSE06 made self-consistent with it."], "caution": "The crystal's structure or ground state is in some doubt; see the notes after the results.", "values": {"band_gap_eV": 7.96, "gap_type": "direct", "valence_top_at": "Γ", "conduction_bottom_at": "Γ", "least_direct_gap_eV": 7.96, "band_gap_with_spin_orbit_eV": 7.86, "least_direct_gap_with_spin_orbit_eV": 7.86}, "structure": {"cell": {"a": 5.709, "b": 5.693, "c": 8.737, "alpha": 79, "beta": 85.67, "gamma": 62.99}, "sites": [["Ba", "1a", 0, 0, 0], ["Ta", "1a", 0.36, 0.2672, 0.2193], ["Ta", "1a", 0.3335, 0.4611, 0.6353], ["F", "1a", 0.0033, 0.7026, 0.552], ["F", "1a", 0.1276, 0.1259, 0.3004], ["F", "1a", 0.2295, 0.622, 0.2594], ["F", "1a", 0.1741, 0.2533, 0.7581], ["F", "1a", 0.4461, 1.0127, 0.0739], ["F", "1a", 0.2744, 0.6879, 0.7814], ["F", "1a", 0.3807, 0.239, 0.4725], ["F", "1a", 0.5485, 0.4077, 0.0588], ["F", "1a", 0.5295, 0.6024, 0.5055], ["F", "1a", 0.7087, 0.0223, 0.2817], ["F", "1a", 0.651, 0.1984, 0.7484], ["F", "1a", 1.0733, 0.4689, 0.0595]], "relaxed_in": "r²SCAN", "starting_structure": "a calculated one from the Open Quantum Materials Database"}, "ground_state": {"method": "r²SCAN", "program": "dft", "energy_above_hull_meV_per_atom": 25, "band_gap_eV": 6.42, "band_gap_with_spin_orbit_eV": 6.31, "magnetic_order": "none"}, "notes_on_the_results": {"notes": ["The remaining notes are on the crystal's structure and ground state.", "The crystal's relaxation moved far from the starting structure."]}, "run_times": {"this_property": ["HSE06 single point with band energies, 2 runs (15 atoms): 10 s (18 k-points, bands at 1 k-point) and 21 s (24 k-points, bands at 4 k-points) on 16 vCPUs (AMD EPYC).", "HSE06+SOC single point with band energies (15 atoms, 18 k-points, bands at 1 k-point): 68 s on 16 vCPUs (AMD EPYC).", "Together these used 26 vCPU-minutes."]}}